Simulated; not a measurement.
{"film": "amorphous In₂O₃", "defect": "one added H", "method": "Plane-wave PAW DFT in VASP 6.6.1, with the potentials In_d, Ga_d_GW, Zn, O and H, at 450 eV, in a periodic amorphous cell of about 72 metal atoms, made self-consistent at the one k-point (¼, ¼, ¼). Each run begins with a rough one in PBEsol, which in a charged cell gives a BRMIX warning, as it starts from neutral atoms. Every run is a single point at a structure that r²SCAN relaxed in our DFT code, in a cell that a learned potential had quenched. A defect's structure is a minimum from a search about one site. It needn't be the lowest there, nor its charge the stable one. The cell has one defect for about 100 O, and a uniform background cancels any charge. Its O are matched to the perfect film's by the least movement, which also names any vacant site, and a distance from the defect is from the nearest of that site and its H. r²SCAN and LAK are meta-GGAs, and HSE06 is a screened hybrid. A shift is a core electron's binding energy, as XPS sees it, less its element's mean in the perfect cell. An initial-state shift has no hole, and is that of the depth of r²SCAN's 1s level, for the metals too. A shift with the hole comes from the cost in total energy of taking an electron from one atom's O 1s, In 3d, Ga 2p or Zn 2p shell and out of the cell, while the valence electrons relax, without spin, and the atoms and the other core electrons are held. That cost less the 1s level's depth is set against its mean over eight O, or two atoms of that metal, drawn at random from the perfect cell, and the difference is added to the initial-state shift. A defect's cell is aligned with the perfect one on the levels of the half of the atoms that lie furthest from the defect. The atoms described are any hydroxyl's O, the nearest metal to any H on metal and, where electrons are trapped, the nearby metal or pair of metals whose spheres gain most s electrons in r²SCAN. Beside an H, those must also match the metals that hold the electrons in our DFT code. If that leaves no O or no metal, the most changed one is added, which is that within 4 Å whose 1s level the defect moves most, up or down. In, Ga and Zn count as bonded to O within 2.65, 2.35 and 2.5 Å, and to H within 2.45, 2.2 and 2.25, and H to O within 1.3.", "film's_making": "The film is modelled by 7 cubic, periodic and stoichiometric cells of 180 atoms, with no surface and no hydrogen of their own. A learned potential cooled each from a melt, at 30 K/ps from 1,900 to 700 K, at no pressure. Most compositions were cooled more slowly, but those like this one then tend to crystallise. 5 more of this film's cells were dropped for beginning to crystallise. r²SCAN relaxed the cells to zero pressure, though a cube keeps a shear stress of about 1 GPa, and aged them: it put a vacancy (neutral, and +2) or a proton at each O, or a hydride beside each metal atom, relaxed, undid that and relaxed again, and kept any form that was over 0.04 eV lower with no O–O or metal–metal bond. A wider search can still find lower ones. A sputtered or ALD film isn't made so, and its structure may differ.", "known_errors": "An initial-state shift can have the wrong sign beside a defect: in our first 450 or so defects, r²SCAN's hole added 0.4 to 1.0 eV at a hydroxyl, and took 0.3 to 1.0 eV from a metal with trapped electrons, 0.2 ± 0.1 from a hydride's metal and 0.1 ± 0.2 from an O beside a vacancy. Beside a charged defect that was alone, with no free carriers, the shifts would be roughly 0.2 eV higher for each positive charge and lower for each negative one, which can be 100% of them, and that isn't added. The few drawn atoms leave the zero of the shifts with a hole unsure by about 0.04 eV, or 8% of a shift of 0.5 eV. In five defects' cells, a cutoff of 600 eV or four k-points moved r²SCAN's shifts by at most 0.01 eV, or 2% of their mean size. Between gases, such shifts were within about 5% of those of PySCF with all electrons, though each metal had only two or three gases. No larger cell was tried, and no second code has repeated a film.", "lab_check": "Against hydroxyls' measured O 1s shifts in eight crystalline hydroxides and oxyhydroxides, r²SCAN's were 14% (0.16 eV) off on average, mostly too small, which passes our bar of 25%. LAK's and HSE06's were 12% off. In amorphous InGaZnO₄, ZnGa₂O₄ and ZnAl₂O₄, seven separations of O 1s from a metal's line, less the same in that metal's own oxide, were 92% (0.23 eV) off in r²SCAN, which misses that bar, though the sources themselves scatter by 0.1 to 0.3 eV. The shifts of metal–metal bonds in GaSe and InSe had the right sign and were 33% too small, but are too few for a test. No shift at a vacancy or a hydride was checked.", "series": "XPS shifts: added H atoms in amorphous In₂O₃", "cell": {"name": "cell 3, site 100", "atoms_with_no_defect": "In72 O108", "side_Å": 13.46, "film's_density_g/cm³": 6.77}, "charge": "−1", "hydrogen_is": "H on metal", "atoms_within_4_Å_of_the_defect_or_described_below,_by_their_numbers_in_this_cell,_xyz_in_Å": "H 180: 0.00 0.00 0.00; In 40: -1.37 -1.10 -0.50; In 54: 0.20 0.85 1.84; O 100: 0.38 2.32 0.33; O 179: 0.26 -1.79 -1.69; In 10: 2.13 -1.19 -0.60; O 110: 2.23 -0.03 1.30; O 97: -1.88 0.42 1.87; O 95: -1.18 -2.39 1.08; O 176: 2.13 0.37 -1.94; O 140: -3.00 0.35 -0.76; In 63: 0.51 -0.33 -3.20; O 112: 0.40 -0.88 3.24; O 76: 1.82 -2.88 0.80; O 102: -0.89 1.45 -3.13; In 38: -2.04 -1.50 2.74; In 64: 2.14 -1.82 2.60; In 62: 2.08 3.19 -0.49; O 155: -2.81 -2.05 -1.82; In 20: -3.55 1.36 1.02", "about_this_form": ["This form came from a search for H on metal, which usually isn't the lowest at this charge: in r²SCAN a hydroxyl beside a metal–metal bond is often lower."], "atoms": [{"line": "O 1s of atom 97", "is": "the most changed O within 4 Å", "neighbours_(and_how_many_O_each_metal_has)": "In at 2.10 Å (5 O), In at 2.11 Å (6 O), In at 2.13 Å (5 O)", "from_the_defect_Å": 2.68, "in_the_perfect_film": "In at 2.14 Å (5 O), In at 2.18 Å (5 O), In at 2.19 Å (6 O), In at 2.29 Å (5 O)", "moved_from_there_Å": 0.41, "initial-state_shift_in_r²SCAN_eV": -0.51, "of_which_the_change_from_the_perfect_film_eV": -0.76, "shift_with_the_hole_eV": {"r²SCAN": -0.51, "LAK": -0.52, "HSE06": -0.54}}, {"line": "In 3d of atom 40", "is": "the nearest metal to an H on metal", "neighbours": "O at 2.05, 2.13, 2.17 and 2.20 Å; H at 1.82 Å; nearest metal In at 3.24 Å", "from_the_defect_Å": 1.82, "in_the_perfect_film": "O at 2.03, 2.04, 2.15, 2.16 and 2.29 Å; nearest metal In at 3.16 Å", "moved_from_there_Å": 0.26, "initial-state_shift_in_r²SCAN_eV": 0.05, "of_which_the_change_from_the_perfect_film_eV": -0.05, "shift_with_the_hole_eV": {"r²SCAN": -0.07, "LAK": -0.12, "HSE06": -0.08}}], "other_atoms_within_4_Å": {"columns": "the atom (and its neighbours), its distance from the defect in Å, its initial-state shift in r²SCAN, and the change in that from the perfect film, in eV", "rows": ["In 54 (5 O and 1 H, was 5 O) 2.03 -0.24 -0.35", "O 100 (In3) 2.37 -0.50 -0.36", "O 179 (In4, was In3) 2.47 -0.20 -0.19", "In 10 (6 O) 2.51 0.07 0.10", "O 110 (In4) 2.59 0.46 -0.20", "O 95 (In3) 2.87 -0.58 -0.04", "O 176 (In3) 2.90 -0.10 -0.05", "O 140 (In4) 3.12 0.63 -0.08", "In 63 (6 O) 3.26 -0.45 -0.04", "O 112 (In4) 3.39 -0.35 -0.21", "O 76 (In4) 3.50 0.54 0.07", "O 102 (In4) 3.57 -0.17 -0.04", "In 38 (6 O) 3.73 -0.51 -0.17", "In 64 (5 O) 3.83 0.23 -0.06", "In 62 (4 O) 3.83 0.06 -0.06", "O 155 (In4) 3.92 0.52 0.04", "In 20 (5 O) 3.94 0.29 -0.24"]}, "initial-state_shifts_in_r²SCAN_of_the_cell's_108_O": {"mean_change_from_the_perfect_film_of_the_11_within_4_Å_eV": -0.17, "greatest_eV": {"here": 0.79, "at_the_same_sites_in_the_perfect_film": 0.77}, "number_over_+0.8_eV": {"here": 0, "at_the_same_sites_in_the_perfect_film": 0}}, "rough_addition_to_the_shifts_beside_the_defect_if_it_were_alone,_with_no_background_or_free_carriers,_as_a_point_charge_in_the_film's_calculated_static_permittivity_eV": -0.16, "mean_seconds_for_one_hole_on_16_vCPUs,_with_the_last_two_starting_from_r²SCAN's_orbitals": {"the start in PBEsol": 208, "r²SCAN": 340, "LAK": 497, "HSE06": 2108}, "run_times": ["r²SCAN ground state, with core levels and field gradients, in VASP, 2 runs (180 to 181 atoms): 461 to 617 s each on 16 vCPUs (Intel Xeon).", "single points with a core hole in r²SCAN, then LAK, then HSE06, in VASP, 2 runs (181 atoms): 2,961 to 3,349 s each on 16 vCPUs (AMD EPYC, Intel Xeon).", "LAK ground state, with core levels and field gradients, in VASP (181 atoms): 753 s on 16 vCPUs (AMD EPYC).", "HSE06 ground state, with core levels and field gradients, in VASP (181 atoms): 1,810 s on 16 vCPUs (Intel Xeon)."]}